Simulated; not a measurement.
{"formula": "Na2TlPSe4", "space_group": "P-42_1c", "property": "electric field gradients and quadrupole couplings", "method": {"name": "r²SCAN+rVV10", "program": "dft", "known_error": "In our tests on 74 crystals, 83 quadrupole couplings of various elements lay typically 10% from the measured ones, and within 25% four times in five, though small ones can be far off."}, "notes": ["The gradients are for atoms at rest. Vzz is the tensor's principal value of largest size. A coupling is the size of eQVzz/h, for the isotope's tabulated quadrupole moment Q (Stone, IAEA, INDC(NDS)-0833, 2021).", "Spin–orbit coupling is left out, which can move the gradients at and beside Tl. In our tests it moved some heavy elements' by next to nothing, and Bi's in Bi₂Se₃ by over half.", "We haven't compared a gradient at Tl with measurement, so the known error doesn't cover it.", "The remaining notes are on the crystal's structure and ground state.", "The gap in r²SCAN+rVV10 is typically 20 to 30% too narrow, by our tests."], "values": {"sites": {"Na": {"Vzz_1e21_V_per_m2": -0.87, "asymmetry": 0.15, "Vzz_axis": "at right angles to c", "isotope": "23Na", "quadrupole_coupling_size_MHz": 2.18, "highest_NQR_line_MHz": 1.1}, "Tl": {"Vzz_1e21_V_per_m2": -6.05, "asymmetry": 0.0}, "P": {"Vzz_1e21_V_per_m2": -0.28, "asymmetry": 0.0}, "Se": {"Vzz_1e21_V_per_m2": 46.8, "asymmetry": 0.18}}}, "structure": {"cell": {"a": 7.132, "c": 7.992}, "sites": [["Na", "4d", 0, 0.5, 0.0946], ["Tl", "2a", 0, 0, 0], ["P", "2b", 0, 0, 0.5], ["Se", "8e", 0.156, 0.2076, 0.3466]], "relaxed_in": "r²SCAN+rVV10", "starting_structure": "a calculated one, made by putting other elements into a structure from the Materials Project or the Crystallography Open Database and relaxing it with the learned potential PET-OMat"}, "ground_state": {"method": "r²SCAN+rVV10", "program": "dft", "energy_above_hull_meV_per_atom": 0, "magnetic_order": "none"}, "notes_on_the_results": {"notes": ["Among the atoms of Na, Vzz lies along 4 different directions."]}, "run_times": {"this_property": ["r²SCAN+rVV10 single point with electric field gradients (16 atoms, 96 k-points): 42 s on 4 vCPUs (Intel Xeon)."]}}